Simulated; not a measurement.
{"formula": "C12H6F2N2O2", "space_group": "P-1", "property": "orbital make-up of the electronic states", "method": {"name": "r²SCAN+rVV10, with Löwdin's projections of the states", "program": "our DFT code", "known_error": "In our tests on 61 crystals, our DFT code and VASP agreed within 0.05 eV on a centre and 1 point on a share nine times in ten, but another choice of orbitals often changes a share by 10 to 60% of itself, and typically moves a centre by 0.1 eV, or by 0.3 for an early metal's d and 0.7 for a metal's p."}, "notes": ["Our DFT code projects the states on free atoms' orbitals, made orthogonal by Löwdin's method, and our own script averages over energy, so counts and shares are approximate.", "A shell's centre is the mean energy of the middle 80% of its filled states, over all its element's atoms, and its marks are the means around their 10% and 90% points. Its count includes its share of the bonds, so a formally empty shell has one too.", "Energies are from the valence-band top, and states are counted down to −12 eV. A shell may have gaps between its marks, so its centre is a mean and needn't be a level. Weight in a distant band can pull a mark far out, and the centre too.", "The shares of the highest filled and the lowest empty state are means over any states that are degenerate with them. Those within 0.3 eV can differ, since a flatter band nearby can outweigh that state.", "The rest of the states lies in shells that aren't named, such as most elements' outer s, or in no orbital, as between the atoms.", "The remaining notes are on the crystal's structure and ground state.", "In a crystal of molecules, the gap in r²SCAN+rVV10 was typically 35 to 45% narrower than by G₀W₀ in our tests."], "caution": "Some of these results are doubtful; see the notes after them.", "values": {"filled_shells": {"C 2p": {"electrons_per_atom": 2.5, "centre_eV": -5.49, "lower_mark_eV": -10.3, "upper_mark_eV": -1.0}, "H 1s": {"electrons_per_atom": 0.6, "centre_eV": -6.87, "lower_mark_eV": -10.4, "upper_mark_eV": -4.2}, "O 2p": {"electrons_per_atom": 3.9, "centre_eV": -5.81, "lower_mark_eV": -9.8, "upper_mark_eV": -3.1}, "N 2p": {"electrons_per_atom": 3.5, "centre_eV": -5.1, "lower_mark_eV": -9.9, "upper_mark_eV": -2.0}, "F 2p": {"electrons_per_atom": 5.0, "centre_eV": -6.76, "lower_mark_eV": -10.3, "upper_mark_eV": -5.0}}, "shares_within_0.3_eV_of_the_valence_band_top_percent": {"C 2p": 91, "N 2p": 5, "O 2p": 3, "the rest": 1}, "shares_within_0.3_eV_of_the_conduction_band_bottom_percent": {"C 2p": 85, "N 2p": 9, "O 2p": 2, "the rest": 4}, "shares_of_the_highest_filled_state_percent": {"C 2p": 92, "N 2p": 5, "O 2p": 3, "the rest": 1}, "shares_of_the_lowest_empty_state_percent": {"C 2p": 85, "N 2p": 9, "O 2p": 1, "the rest": 5}}, "structure": {"cell": {"a": 7.443, "b": 7.358, "c": 8.911, "alpha": 94.96, "beta": 93.92, "gamma": 95.36}, "sites": [["C", "2i", 0.0609, 0.1353, 0.2703], ["C", "2i", 0.0633, 0.2467, 0.0205], ["C", "2i", 0.0933, 0.6122, 0.2901], ["C", "2i", 0.0869, 0.3702, 0.757], ["C", "2i", 0.1242, 0.8864, 0.7296], ["C", "2i", 0.1273, 0.7781, 0.981], ["C", "2i", 0.1501, 0.1976, 0.1512], ["C", "2i", 0.1608, 0.3131, 0.8973], ["C", "2i", 0.2167, 0.842, 0.8615], ["C", "2i", 0.2304, 0.4177, 0.6718], ["C", "2i", 0.3463, 0.3299, 0.888], ["C", "2i", 0.3552, 0.1363, 0.327], ["H", "2i", 0.1926, 0.9371, 0.6361], ["H", "2i", 0.2073, 0.7468, 0.0796], ["H", "2i", 0.231, 0.4693, 0.5623], ["H", "2i", 0.363, 0.86, 0.8713], ["H", "2i", 0.4532, 0.3004, 0.9669], ["H", "2i", 0.5109, 0.4095, 0.7153], ["O", "2i", 0.1884, 0.0999, 0.3821], ["O", "2i", 0.3344, 0.2021, 0.1865], ["N", "2i", 0.2419, 0.595, 0.3299], ["N", "2i", 0.384, 0.3922, 0.7525], ["F", "2i", 0.4417, 0.9831, 0.3161], ["F", "2i", 0.4622, 0.2579, 0.4221]], "relaxed_in": "r²SCAN+rVV10", "starting_structure": "a measured one from the Crystallography Open Database"}, "ground_state": {"method": "r²SCAN+rVV10", "program": "our DFT code", "energy_above_hull_meV_per_atom": 323, "magnetic_order": "none"}, "notes_on_the_results": {"notes": ["What a shell has below the lowest energy that is counted, as in the 2s bands of N, O and F, is left out, so its count can be short. That limit may run through a band here, so the marks and centres of C 2p, H 1s and F 2p may depend on it.", "The remaining notes are on the crystal's structure and ground state.", "Its volume ends 8% smaller than in the measured structure from which it began. The calculation leaves out thermal and zero-point expansion."]}, "run_times": {"this_property": ["Our DFT code, r²SCAN+rVV10 single point with density of states (48 atoms, 48 k-points, 448-point k-mesh for the density of states): 1.7 min on 16 vCPUs (AMD EPYC)."]}}